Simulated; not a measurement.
{"formula": "(H3O)2C2O2N8", "space_group": "C2/m", "property": "band gap", "method": {"name": "HSE06, without phonons or spin–orbit coupling, but for the values that name the coupling", "program": "dft", "known_error": "In our tests on crystals of molecules or rare-gas atoms, HSE06's gap was 2 to 4.6 eV narrower than our G₀W₀'s and 3.8 narrower than one measured band gap, though 0.3 above one edge of absorption."}, "notes": ["Coordinates of k are in the reciprocal axes of the conventional cell."], "caution": "The crystal's structure or ground state is in some doubt; see the notes after the results.", "structure": {"cell": {"a": 7.568, "b": 5.935, "c": 8.542, "beta": 116.79}, "sites": [["C", "4i", 0.0233, 0, 0.0906], ["H", "4i", 0.3785, 0, 0.8088], ["H", "4i", 0.3305, 0, 0.5841], ["H", "4i", 0.4236, 0, 0.2555], ["O", "4i", 0.3036, 0, 0.9349], ["O", "4i", 0.4288, 0, 0.712], ["N", "4i", 0.0197, 0, 0.6731], ["N", "4i", 0.1125, 0, 0.8477], ["N", "4i", 0.1689, 0, 0.3706], ["N", "4i", 0.2014, 0, 0.2299]], "relaxed_in": "r²SCAN+rVV10", "starting_structure": "a measured one from the Crystallography Open Database"}, "values": {"band_gap_eV": 4.24, "gap_type": "direct", "valence_top_at": "zone-boundary point k = (1, 0, −1)", "conduction_bottom_at": "zone-boundary point k = (1, 0, −1)", "least_direct_gap_eV": 4.24, "band_gap_with_spin_orbit_eV": 4.24}, "ground_state": {"method": "r²SCAN+rVV10", "program": "dft", "energy_above_hull_meV_per_atom": 440, "band_gap_eV": 3.3, "magnetic_order": "none"}, "notes_on_the_results": {"notes": ["Spin–orbit coupling doesn't change the gap in r²SCAN on this structure, and so is taken not to change HSE06's.", "The remaining notes are on the crystal's structure and ground state.", "Its volume ends 12% smaller and its cell's b ends 7% shorter than in the measured structure from which it began. The calculation leaves out thermal and zero-point expansion.", "Learned potentials relaxed some other structures of this formula and put them higher, and DFT didn't calculate them, so one may still be lower."]}, "run_times": {"this_property": ["HSE06 single point with band energies (20 atoms, 45 k-points, bands at 7 k-points): 14 s on 16 vCPUs (AMD EPYC).", "r²SCAN single point (20 atoms, 63 k-points): 7 s on 4 vCPUs (AMD EPYC).", "r²SCAN single point (20 atoms, 240 k-points): 9 s on 16 vCPUs (AMD EPYC).", "r²SCAN single point with band energies (20 atoms, 63 k-points, bands at 106 k-points): 8 s on 16 vCPUs (AMD EPYC).", "r²SCAN single point with band energies (20 atoms, 63 k-points, bands at 20 k-points): 10 s on 4 vCPUs (AMD EPYC).", "r²SCAN+SOC single point with band energies (20 atoms, 63 k-points, with a search for the band edges over many further k-points): 12 s on 16 vCPUs (AMD EPYC).", "Together these used 13 vCPU-minutes.", "Of these, the runs added for a study of the band edges with spin–orbit coupling (methods run: r²SCAN, r²SCAN+SOC) used 8.9 vCPU-minutes.", "A calculation may also rest on runs that weren't added for it."]}}